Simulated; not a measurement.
{"formula": "Cs2Mo3O(PO4)(P2O7)2", "space_group": "P2_1/m", "property": "band gap", "method": {"name": "HSE06, without phonons or spin–orbit coupling", "program": "dft", "known_error": "In our one test on a magnet of a 4d or 5d metal HSE06's gap was about 2 eV wider than the measured one, and in 44 magnetic insulators of 3d metals it missed by 0.7 eV on average."}, "notes": ["Whether the gap is direct is judged in the zone of the magnetic cell, which is twice as large as the crystal's primitive cell and folds its bands.", "An atomic sphere holds only a third to three quarters of a 4d or 5d ion's spin.", "The remaining notes are on the crystal's structure and ground state.", "The gap in r²SCAN+U may be too narrow, but a U on Mo or W can also open a gap in a crystal that is really a metal.", "r²SCAN+U can choose the wrong magnetic order, or give one to a crystal that really has none."], "caution": "Some of these results are doubtful; see the notes after them.", "structure": {"cell": {"a": 6.503, "b": 14.585, "c": 9.788, "beta": 105.45}, "sites": [["Cs", "2a", 0, 0, 0], ["Cs", "2e", 0.0474, 0.25, 0.3643], ["Mo", "2e", 0.3745, 0.25, 0.0335], ["Mo", "4f", 0.2818, 0.6266, 0.3569], ["P", "2e", 0.8331, 0.25, 0.9466], ["P", "4f", 0.2661, 0.1017, 0.7349], ["P", "4f", 0.4917, 0.5663, 0.7101], ["O", "2e", 0.06, 0.25, 0.0429], ["O", "2e", 0.6964, 0.25, 0.051], ["O", "2e", 0.7362, 0.25, 0.605], ["O", "4f", 0.0328, 0.0957, 0.6519], ["O", "4f", 0.2096, 0.6629, 0.1465], ["O", "4f", 0.2991, 0.1492, 0.8745], ["O", "4f", 0.3176, 0.0073, 0.3005], ["O", "4f", 0.3454, 0.5023, 0.7805], ["O", "4f", 0.3485, 0.5928, 0.567], ["O", "4f", 0.3955, 0.1363, 0.6359], ["O", "4f", 0.4341, 0.1459, 0.1934]], "relaxed_in": "r²SCAN+U (U = 2.7 eV on Mo)", "starting_structure": "a calculated one from the Materials Project"}, "values": {"band_gap_eV": 1.24, "gap_type": "direct", "least_direct_gap_eV": 1.24, "sizes_of_the_largest_moments_within_atomic_spheres_μB": {"Mo": 1.69, "O": 0.24}}, "ground_state": {"method": "r²SCAN+U", "program": "dft", "energy_above_hull_meV_per_atom": 6, "band_gap_eV": 0.81, "magnetic_order": "antiferromagnetic"}, "notes_on_the_results": {"notes": ["Those differ slightly, which adds to the error of any difference between the runs, and can by itself fail a check.", "HSE06 can hold up moments and open a false gap in a compound of a 4d or 5d metal that is really a metal, as many ruthenates and molybdates are."]}, "run_times": {"this_property": ["HSE06 single point with band energies, 2 runs (116 atoms, 4 k-points, bands at 2 k-points, spin-polarised): 3.4 to 11 min each on 32 vCPUs (AMD EPYC).", "PBEsol+U single point (116 atoms, 2 k-points, spin-polarised): 76 s on 16 vCPUs (AMD EPYC).", "PBEsol+U search for the lowest filling of the orbitals (116 atoms, 2 k-points, spin-polarised, light settings): 15 min on 16 vCPUs (AMD EPYC).", "PBEsol+U single point (116 atoms, 2 k-points, spin-polarised): 24 s on 16 vCPUs (AMD EPYC).", "Together these used 12 vCPU-hours."]}}